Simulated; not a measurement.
{"formula": "AgIrCl6", "space_group": "C2", "property": "lattice thermal conductivity", "of": {"temperature_K": 300}, "method": {"name": "the phonons' Boltzmann equation with three-phonon, four-phonon and isotope scattering but none by spins, and wave-like tunnelling between branches, on forces from r²SCAN+rVV10", "program": "The DFT code, phono3py 4.13 and FourPhonon 1.3, with our own scripts for the force constants", "known_error": "In our test of r²SCAN+rVV10 near 300 K on 14 crystals of layers or chains, and none of molecules, it was typically a factor of 1.4 from the measured value, and mostly too high. None of those was a metal or a magnet, or held hydrogen."}, "notes": ["The crystal is taken as perfectly ordered, and any mixing of its elements on one kind of site, as in a solid solution, would usually lower the conductivity, and greatly if their masses differ widely.", "The conductivity is a mean over directions, for the perfect lattice as it is at 0 K, whether or not that survives to this temperature.", "The force constants were fitted to the forces in 86 randomly displaced supercells, without the long-range forces of Born charges, for which the crystal's gap in r²SCAN+rVV10 is too narrow.", "Across weak bonds the value is the least sure: in three layered crystals, other random supercells moved it by 11 to 24%, and the ratio of the best direction to the worst by up to 37%.", "The forces are those of the antiferromagnetic state that was calculated, at 0 K. Heat that the spins carry is left out, and so is their scattering of phonons. That scattering would lower the lattice's part, above all where the spins are disordered. In our test at 300 K, MnF₂, MnO and MnTe, and NiO and Fe₂O₃ with a U, came out at 0.7 to 1.4 times their measured conductivities, but Cr₂O₃ at 3.4 times.", "The strongest bonds set the cubic forces' share, which says little of a loosely held atom.", "The carriers' medians are weighted by the heat that each mode carries, and that of the free path needn't be the product of the other two. These medians follow whichever modes still carry the heat, so more scattering can raise them.", "The carriers' speed along a direction is only its part that way, and the figures that name no direction are of the mean.", "Branches are counted from the lowest at each wavevector.", "The phonons' mesh has 1,210 wavevectors, and a listed mode's share of the heat is that of all its equivalent wavevectors together. The modes nearest Γ also stand for the longer waves that the mesh misses, so their shares, and those of the lowest frequencies, depend on the mesh.", "Tunnelling between branches is in the conductivity, and is left out of the shares of the heat and of the medians.", "An element's sites are numbered in the order in which the structure lists them.", "The heat capacity and the diffusivity too are the vibrations' alone.", "Wavevectors q are in the reciprocal axes of the conventional cell.", "The values leave out spin–orbit coupling.", "The remaining notes are on the crystal's structure and ground state.", "Without a U, the gap in r²SCAN+rVV10 of a compound with moments on an open d shell can be several times too narrow.", "With spin–orbit coupling a gap in r²SCAN+rVV10 is usually too narrow, so it needn't be nearer the real one than the gap without.", "The magnetic orders were compared without spin–orbit coupling, which is strong on Ir, and can change which is lowest.", "r²SCAN+rVV10 can choose the wrong magnetic order, or give one to a crystal that really has none."], "structure": {"cell": {"a": 6.274, "b": 10.861, "c": 5.925, "beta": 110.98}, "sites": [["Ag", "2a", 0, 0, 0], ["Ir", "2a", 0, 0.3326, 0], ["Cl", "4c", 0.2328, 0.1819, 0.2438], ["Cl", "4c", 0.2253, 0.3308, 0.7645], ["Cl", "4c", 0.229, 0.4848, 0.2421]], "relaxed_in": "r²SCAN+rVV10", "starting_structure": "a guess, made by putting other elements into another crystal's structure, and relaxing or resizing it with learned potentials"}, "values": {"conductivity_W_per_m_K": 1.1, "conductivity_by_axis_W_per_m_K": {"a": 1.4, "b": 1.3, "c": 0.68}, "principal_conductivities_W_per_m_K": [0.6, 1.3, 1.4], "isotopically_pure_conductivity_W_per_m_K": 1.1, "conductivity_in_100_nm_grains_W_per_m_K": 0.92, "conductivity_by_axis_within_one_100_nm_grain_W_per_m_K": {"a": 1.2, "b": 1.1, "c": 0.57}, "frequency_below_which_heat_is_carried_in_100_nm_grains_cm-1": {"50%": 34, "90%": 99}, "percent_of_heat_by_the_lowest_three_branches_in_100_nm_grains": 82, "lattice_thermal_diffusivity_mm2_per_s": 0.67, "isochoric_heat_capacity_MJ_per_m3_K": 1.63, "heat_carriers": {"median_free_path_nm": 14, "median_speed_km_per_s": 1.4, "median_lifetime_ps": 8.8, "percent_of_heat_capacity_that_carries_half_the_heat": 1.5}, "heat_carriers_along_the_best_direction": {"median_speed_km_per_s": 1.2, "median_lifetime_ps": 7.5, "percent_of_heat_capacity_that_carries_half_the_heat": 1.1}, "heat_carriers_along_the_worst_direction": {"median_speed_km_per_s": 0.94, "median_lifetime_ps": 12, "percent_of_heat_capacity_that_carries_half_the_heat": 0.49}, "frequency_below_which_heat_is_carried_cm-1": {"50%": 30, "90%": 72}, "percent_of_heat_by_frequency_cm-1": {"0 to 20": 24, "20 to 40": 48, "40 to 60": 16, "60 to 80": 4, "80 to 100": 1, "100 to 120": 3, "over 120": 5}, "percent_of_heat_by_branch": {"1": 24, "2": 31, "3": 31, "4": 3, "5": 2, "6": 1, "7 to 24": 8}, "modes_that_carry_the_most_heat": [{"branch": 3, "at": "q = (0, 1/5, 0)", "equivalent_wavevectors": 2, "frequency_cm-1": 19, "speed_km_per_s": 3.0, "lifetime_ps": 31, "percent_of_heat": 2.2}, {"branch": 3, "at": "q = (1/11, 1/5, 0)", "equivalent_wavevectors": 4, "frequency_cm-1": 23, "speed_km_per_s": 2.8, "lifetime_ps": 22, "percent_of_heat": 2.2}, {"branch": 3, "at": "q = (1/11, 0, 0)", "equivalent_wavevectors": 2, "frequency_cm-1": 16, "speed_km_per_s": 3.0, "lifetime_ps": 39, "percent_of_heat": 2.2}, {"branch": 3, "at": "q = (1/11, 1/5, −1/11)", "equivalent_wavevectors": 4, "frequency_cm-1": 25, "speed_km_per_s": 2.8, "lifetime_ps": 17, "percent_of_heat": 1.6}, {"branch": 3, "at": "q = (0, 1/5, 1/11)", "equivalent_wavevectors": 4, "frequency_cm-1": 21, "speed_km_per_s": 2.6, "lifetime_ps": 18, "percent_of_heat": 1.5}, {"branch": 3, "at": "q = (1/11, 0, −1/11)", "equivalent_wavevectors": 2, "frequency_cm-1": 16, "speed_km_per_s": 2.8, "lifetime_ps": 26, "percent_of_heat": 1.3}, {"branch": 3, "at": "q = (0, 0, 1/11)", "equivalent_wavevectors": 2, "frequency_cm-1": 14, "speed_km_per_s": 2.5, "lifetime_ps": 24, "percent_of_heat": 0.9}, {"branch": 2, "at": "q = (0, 1/5, 1/11)", "equivalent_wavevectors": 4, "frequency_cm-1": 14, "speed_km_per_s": 1.8, "lifetime_ps": 24, "percent_of_heat": 0.9}], "heat_capacity_weighted_anharmonic_linewidth_percent_of_frequency": 3.5, "cubic_forces_at_classical_thermal_displacements_percent_of_harmonic": 19, "four_phonon_percent_of_heat_carrying_phonons_scattering": 12, "tunnelling_percent_of_conductivity": 10}, "ground_state": {"method": "r²SCAN+rVV10", "program": "dft", "energy_above_hull_meV_per_atom": 0, "magnetic_order": "antiferromagnetic"}, "notes_on_the_results": {"notes": ["The direction of the lowest principal value lies 2° from the normal to a and b.", "The conductivity would be 15% higher without four-phonon scattering, and 3% lower in the relaxation-time approximation.", "Our own correction for the longest sound waves, which phono3py's mesh samples poorly, gives 9% of the conductivity.", "The grains' walls are taken to scatter every phonon. The conductivity in grains includes 0.11 W/(m K) of tunnelling, which was calculated again with the walls' scattering added to the modes' widths. The values by axis within one grain include tunnelling.", "Tunnelling isn't calculated again for the mean values without four-phonon scattering and with one isotope of each element, but is held at 0.11 W/(m K).", "By the fitted force constants, the lowest optical mode at Γ is 56 cm⁻¹, with 55% of its kinetic energy on Cl (25% on Cl3 and 17% on Cl1) and 38% on Ag; and the lowest mode of the waves that double the cell, at q = (0, 0, 1/2), is 23 cm⁻¹, moving the atoms mostly along b, with 40% of its kinetic energy on Cl (14% on Cl2 and 13% on Cl1), 38% on Ir and 22% on Ag. Under 40 cm⁻¹ the fit can be off by tens of cm⁻¹, and can hide a weak instability. A mode can be low because its atoms are heavy, so these shares needn't show which atom is held most loosely.", "A separate calculation of its harmonic spectrum, by frozen waves, found no imaginary mode at its own wavevectors."]}, "run_times": {"this_property": ["Drawing of randomly displaced supercells: 1 s on 4 vCPUs (AMD EPYC).", "r²SCAN+rVV10 single point, 90 runs (spin-polarised): from 35 s (48 atoms, 18 k-points) to 5.8 min (80 atoms, 36 k-points) on 16 vCPUs, summing to 3.0 h.", "phono3py and FourPhonon, phonon Boltzmann transport with three-phonon scattering and randomly sampled four-phonon processes, after a fit of force constants to given forces (8 atoms, 1,210 three-phonon q-points): 6.5 min on 16 vCPUs (AMD EPYC).", "Together these used 50 vCPU-hours."]}}